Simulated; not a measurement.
{"formula": "RbH4Cl", "space_group": "Pmmn", "property": "relaxed structure and formation energy", "method": {"name": "r²SCAN", "program": "dft", "known_error": "On compounds other than oxides and halides in our tests, it missed measured formation enthalpies by 0.06 eV per atom and volumes by 1.6% on average. Its competing phases and elements may have used any of our builds. Put on one zero, their energies agreed within 0.13 meV per atom in nine of ten, but about one magnetic run in fifty ended in another state."}, "notes": ["The hull is built from a list of measured and predicted phases of these elements, in the same method. Most of those were relaxed by a learned potential and then loosely by DFT, which in a few left the potential's cell as it was.", "The formation energy leaves out zero-point energy, which matters with so much hydrogen.", "A label such as H1 counts that element's sites, in the structure's order.", "The formation energy is relative to bcc Rb, H₂ molecules and Cl₂ molecules.", "The gap in r²SCAN is typically 20 to 30% too narrow, by our tests."], "structure": {"origin_choice": 2, "cell": {"a": 5.143, "b": 6.503, "c": 6.184}, "sites": [["Rb", "2a", 0.25, 0.25, 0.1765], ["H", "4e", 0.25, 0.0112, 0.6498], ["H", "4e", 0.25, 0.5598, 0.5547], ["Cl", "2b", 0.25, 0.75, 0.1414]], "relaxed_in": "r²SCAN", "before_relaxation": {"source": "a calculated one from the Alexandria database", "space_group": "P-1", "cell": {"a": 5.42, "b": 6.198, "c": 6.476, "alpha": 88.92, "beta": 88.78, "gamma": 82.03}, "sites": [["Rb", "2i", 0.228, 0.1563, 0.2511], ["H", "2i", 0.1896, 0.6349, 0.4123], ["H", "2i", 0.2705, 0.6434, 0.9409], ["H", "2i", 0.2736, 0.5343, 0.8895], ["H", "2i", 0.2791, 0.5707, 0.4861], ["Cl", "2i", 0.228, 0.13, 0.7529]]}}, "values": {"formation_energy_eV_per_atom": -0.71, "energy_above_hull_meV_per_atom": 31, "cohesive_energy_eV_per_atom": 2.61, "band_gap_eV": 5.77, "gap_is_direct": false, "least_direct_gap_eV": 5.82, "density_g_per_cm3": 2.01, "volume_Å3_per_atom": 17.24, "magnetic_order": "none", "dimensions_of_bonding": 3, "is_polar": false, "nearest_neighbours_Å": {"H–H": 0.75, "H–Cl": 2.84, "Rb–H": 3.09}, "neighbours": {"Rb": "14 H at 3.09 to 3.61 Å and 4 Cl (2 at 3.24 and 2 at 3.26 Å)", "H1": "1 H at 0.75 Å and 4 Rb (2 at 3.26, 1 at 3.31 and 1 at 3.61 Å)", "H2": "1 H at 0.75 Å and 3 Rb (1 at 3.09 and 2 at 3.30 Å)", "Cl": "2 H at 2.84 Å (52° apart) and 4 Rb (2 at 3.24 and 2 at 3.26 Å)"}, "lowest_mixture_of_other_formulas": [{"formula": "H2", "share_of_atoms": 0.667}, {"formula": "RbCl", "space_group": "Fm-3m", "share_of_atoms": 0.333, "formation_energy_eV_per_atom": -2.225, "structure_is_from": "the Materials Project"}], "energy_above_that_mixture_meV_per_atom": 31}, "notes_on_the_results": {"notes": ["DFT reaches this structure both by itself and after a learned potential has taken the relaxation's first steps. No distortion of lower symmetry was looked for, except any that an order of spins or orbitals brings, so the crystal may be unstable against one.", "The crystal's relaxation began in space group P-1 with 12 atoms in the primitive cell, and ended within 0.03 Å of the higher symmetry of space group Pmmn.", "No other structure of this formula was found to lie lower.", "No moments survive from a start with parallel spins.", "The band gap is indirect, from the zone-boundary point k = (0, 0, 0.5) to Γ. The least direct gap lies at the zone-boundary point k = (0, 0, 0.5). Here k is in the reciprocal axes of the conventional cell."]}, "run_times": {"relaxation_and_ground_state": ["The learned potential PET-MAD, first guess at the structure, which DFT may not use (12 atoms): 17 s on 4 vCPUs (AMD EPYC).", "r²SCAN single point, 2 runs (12 atoms, 48 k-points, spin-polarised): 15 to 22 s each on 4 vCPUs (Intel Xeon).", "r²SCAN relaxation, 4 runs (12 atoms): from 4 s (180 k-points, 2 steps) to 18 s (36 k-points, 7 steps) on 16 vCPUs (Intel Xeon), summing to 45 s.", "r²SCAN single point with band energies, 2 runs (12 atoms, 48 k-points): 9 s (bands at 17 k-points) and 10 s (bands at 72 k-points) on 4 vCPUs (Intel Xeon).", "Together these used 17 vCPU-minutes."]}}